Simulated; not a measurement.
{"formula": "SrTi2Ir2", "space_group": "I4/mmm", "property": "Bader charges", "method": {"name": "r²SCAN, with Bader's analysis of the density", "program": "our DFT code", "known_error": "In our tests on over 100 crystals, our DFT code's and VASP's mean charges of an element differed by 0.01 e in the median, and by about 0.3 e at most, in perchlorates, where our DFT code's match a calculation with all the electrons."}, "notes": ["A Bader charge is not an oxidation state: in a salt it's usually smaller, and in an alloy it also counts how the atoms share the space.", "Our own script averages the atoms' charges, and gives any maximum of the density on a bond between two like atoms of a non-metal or metalloid to those atoms.", "Electrons between the atoms, as in an electride, count as an atom's unless the density has a maximum there.", "The values leave out spin–orbit coupling."], "structure": {"cell": {"a": 4.284, "c": 10.995}, "sites": [["Sr", "2a", 0, 0, 0], ["Ti", "4d", 0, 0.5, 0.25], ["Ir", "4e", 0, 0, 0.377]], "relaxed_in": "r²SCAN", "starting_structure": "a calculated one from the Alexandria database"}, "values": {"mean_charges_e": {"Sr": 1.34, "Ti": 1.36, "Ir": -2.04}, "mean_basin_volumes_Å3": {"Sr": 17.8, "Ti": 11.2, "Ir": 30.4}}, "ground_state": {"method": "r²SCAN", "program": "our DFT code", "energy_above_hull_meV_per_atom": 39, "magnetic_order": "none"}, "run_times": {"this_property": ["Our DFT code, r²SCAN single point with Bader charges (5 atoms, 864 k-points): 12 s on 4 vCPUs (AMD EPYC)."]}}